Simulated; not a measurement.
{"formula": "AgCuInGaTe4", "space_group": "I-4", "property": "dielectric response", "method": {"name": "r²SCAN perturbation theory for the field, and r²SCAN+rVV10 finite displacements for the vibrations, at 0 K", "program": "dft"}, "notes": ["In our tests on crystals that have gaps under 1.5 eV and no Pb or Bi, the electronic permittivity was up to 40% off.", "Our six compounds of Cu had electronic permittivities 15 to 38% too high.", "The indices and the reflectance, at normal incidence, hold well below the gap and above the vibrations, and the polarisability is by Clausius and Mossotti's relation. A single permittivity is a mean over directions, and the single index and the reflectance follow from the mean electronic permittivity. The principal indices are listed lowest first, and the birefringence is their spread.", "Tensors have x along a and y in the plane of a and b, and a Born tensor is that of the atom at its site's listed position, with a row for each direction of the field.", "The listed frequencies are harmonic, at Γ and transverse, with each degenerate set given once. Stability away from Γ wasn't calculated.", "The static permittivity is for a cell that keeps its shape, so it leaves out any part from a piezoelectric strain.", "The values leave out spin–orbit coupling.", "The remaining notes are on the crystal's structure and ground state.", "r²SCAN+rVV10 puts Cu's and Ag's filled d levels too high, so such a compound's gap is typically 0.6 to 1.1 eV too narrow, and can close.", "With spin–orbit coupling a gap in r²SCAN+rVV10 is usually too narrow, so it needn't be nearer the real one than the gap without."], "caution": "Some of these results are doubtful; see the notes after them.", "values": {"static_permittivity": 13.0, "electronic_permittivity": 10.9, "ionic_permittivity": 2.15, "refractive_index": 3.3, "principal_refractive_indices": [3.29, 3.303, 3.303], "birefringence": 0.013, "reflectance_below_the_gap": 0.286, "electronic_polarisability_Å3_per_formula_unit": 43.9, "static_permittivity_tensor": [[12.8, 0, 0], [0, 12.8, 0], [0, 0, 13.4]], "electronic_permittivity_tensor": [[10.9, 0, 0], [0, 10.9, 0], [0, 0, 10.8]], "born_charges_e": [{"site": "Ag", "mean": 1.06, "tensor": [[1.1, 0.03, 0], [-0.03, 1.1, 0], [0, 0, 0.98]]}, {"site": "Cu", "mean": 0.87, "tensor": [[0.82, -0.2, 0], [0.2, 0.82, 0], [0, 0, 0.97]]}, {"site": "In", "mean": 2.8, "tensor": [[2.83, -0.28, 0], [0.28, 2.83, 0], [0, 0, 2.74]]}, {"site": "Ga", "mean": 2.55, "tensor": [[2.39, 0.35, 0], [-0.35, 2.39, 0], [0, 0, 2.87]]}, {"site": "Te", "mean": -1.82, "tensor": [[-2.02, 0, 0.63], [-0.05, -1.55, -0.02], [0.52, 0.02, -1.89]]}], "infrared_active_frequencies_cm-1": [38, 55, 65, 66, 122, 133, 157, 159, 170, 173, 200, 204], "permittivity_that_each_adds": [0.01, 0.06, 0.05, 0.04, 0.14, 0.07, 0.39, 0.07, 0.59, 0.04, 0.44, 0.24], "other_optical_frequencies_cm-1": [128, 131, 142], "highest_polar_longitudinal_frequency_cm-1": 212}, "structure": {"cell": {"a": 6.256, "c": 12.25}, "sites": [["Ag", "2a", 0, 0, 0], ["Cu", "2c", 0, 0.5, 0.25], ["In", "2d", 0, 0.5, 0.75], ["Ga", "2b", 0, 0, 0.5], ["Te", "8g", 0.2241, 0.2581, 0.3744]], "relaxed_in": "r²SCAN+rVV10", "starting_structure": "a calculated one from the Materials Project"}, "ground_state": {"method": "r²SCAN+rVV10", "program": "dft", "energy_above_hull_meV_per_atom": 5, "magnetic_order": "none"}, "notes_on_the_results": {"notes": ["The least direct gap is only 0.58 eV in r²SCAN, whose gaps are usually too narrow, so the electronic permittivity and the figures that follow from it may be too large. In our tests r²SCAN's ε∞ was 7% above measurement in GaAs, but 29% in Cu₂O, whose band edge has d states.", "Of the 2.15 that the ions add to the mean permittivity, 0.59 comes from the vibration at 170 cm⁻¹ (kinetic energy 48% Te and 43% In), 0.44 from that at 200 cm⁻¹ (67% Ga and 32% Te) and 0.39 from that at 157 cm⁻¹ (40% Cu, 31% In and 28% Te). The lowest vibration that adds 0.1 or more is at 122 cm⁻¹ (48% Ag, 24% Te and 18% Cu), and adds 0.14. The polar vibrations' mean frequency, weighted by what each adds and taken over inverse squares, is 151 cm⁻¹. That leaves out those under 65 cm⁻¹, which together add only 0.07.", "The lowest optical vibration's kinetic energy is 44% Te, 33% Ag and 13% In, and the highest one's 66% Ga and 32% Te."], "on_the_method": {"known_error": "In our tests against measurements, in r²SCAN, electronic permittivities over 5, in transition metals' compounds, were typically 16% too high (12 crystals), and static ones under 20 in those compounds were 13% off (10, mostly measured at room temperature)."}}, "run_times": {"this_property": ["r²SCAN+rVV10 finite-difference Γ-point phonons with their ground state (8 atoms, 144 k-points): 1.9 min on 16 vCPUs (AMD EPYC).", "r²SCAN DFPT permittivity and Born charges with their ground state (8 atoms, 144 k-points, further k-points of its own for the field's response): 2.1 min on 16 vCPUs (AMD EPYC).", "Together these used 65 vCPU-minutes."]}}